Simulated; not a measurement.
{"formula": "MnOSe", "space_group": "Pnma", "property": "magnetic ground state among collinear orders", "method": {"name": "r²SCAN+rVV10", "program": "dft", "known_error": "On insulators without a U in our tests, it told rightly whether a magnet has a net moment or is an antiferromagnet in 124 of 135, missed measured ordered moments by 0.4 μB on average, and gave an order to 9 of 22 that really have none. Its competing phases and elements may have used one too. Put on one zero, their energies agreed within 0.13 meV per atom in nine of ten, but about one magnetic run in fifty ended in another state."}, "notes": ["The moments are spins alone, and a site's is that within a sphere whose radius is about 0.4 of its atom's shortest bond.", "Without a U, the gap in r²SCAN+rVV10 of a compound with moments on an open d shell can be several times too narrow."], "caution": "Some of these results are doubtful; see the notes after them.", "values": {"magnetic_order": "antiferromagnetic", "kind_of_order_is_decided_in_this_method": true, "net_moment_μB_per_formula_unit": 0.0, "site_moments_μB": {"Mn": [2.69, -2.69], "Se": [0.21, -0.21]}, "list_of_orders": [{"order": "the ground state's order (spins opposed in all of the Mn–Mn pairs at 2.87 Å and half at 5.62 Å)", "energy_meV_per_magnetic_atom": -28}, {"order": "parallel spins", "energy_meV_per_magnetic_atom": 0}, {"order": "spins opposed in half of the Mn–Mn pairs at 2.87 Å, half at 5.62 Å and all at 6.03 Å", "energy_meV_per_magnetic_atom": 2.0}, {"order": "spins opposed in none of the Mn–Mn pairs at 2.87 Å and all at 5.62 Å", "energy_meV_per_magnetic_atom": 2.3}]}, "structure": {"cell": {"a": 5.494, "b": 3.168, "c": 10.77}, "sites": [["Mn", "4c", 0.2161, 0.25, 0.0003], ["O", "4c", 0.4161, 0.25, 0.5848], ["Se", "4c", 0.0784, 0.25, 0.3641]], "relaxed_in": "r²SCAN+rVV10", "starting_structure": "a calculated one from the Alexandria database"}, "ground_state": {"method": "r²SCAN+rVV10", "program": "dft", "energy_above_hull_meV_per_atom": 141}, "notes_on_the_results": {"notes": ["By their coarse meshes of k-points, the list's energies can be several meV off.", "Spins are opposed in all of the Mn–Mn pairs at 2.85 Å and in none at 3.17 Å. The spins form (101) layers 2.1 to 2.8 Å apart, two up and two down.", "This is the lowest state found from 13 collinear starts. The list's distances and energies, per Mn, are from rougher runs with fewer k-points, on the structure relaxed from parallel spins. With the two compared states relaxed and with the full k-points, this state lies 30 meV per Mn below parallel spins. The list leaves out further states, from +2.9 up.", "In its magnetic order, a distortion strains the crystal by up to 0.3%, which is averaged out in the structure that is given."]}}